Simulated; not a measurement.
{"formula": "Na2MgSi5O12", "space_group": "P2/c", "property": "effective masses", "method": {"name": "r²SCAN without spin–orbit coupling or phonons, as the bare bands' conductivity masses, averaged over each edge's carriers at 300 K", "program": "The DFT code and BoltzTraP2 26.3.1", "known_error": "We have no test on bands as narrow as its holes', whose masses depend strongly on the functional, and whose real carriers often hop as small polarons, while in our tests the electrons' masses of 12 semiconductors were 8% off HSE06's."}, "notes": ["A carrier's mass is the harmonic mean over directions.", "The distance to the next band is the least at one k-point, among the states within 0.1 eV of the edge.", "Values are capped at 50 mₑ. A heavier mass is only rough, and the interpolation's noise can make it far too light.", "The calculated cell is nearly 2 copies of a smaller one. That folds the bands, so the next band can be the same one, brought from another wavevector.", "The remaining notes are on the crystal's structure and ground state.", "The gap in r²SCAN is typically 20 to 30% too narrow, by our tests."], "structure": {"cell": {"a": 5.272, "b": 8.629, "c": 9.236, "beta": 104.62}, "sites": [["Na", "2e", 0, 0.052, 0.25], ["Na", "2f", 0.5, 0.4571, 0.25], ["Mg", "2e", 0, 0.6553, 0.25], ["Si", "2f", 0.5, 0.8469, 0.25], ["Si", "4g", 0.1989, 0.3351, 0.4628], ["Si", "4g", 0.3182, 0.1515, 0.0448], ["O", "4g", 0.0854, 0.2472, 0.0924], ["O", "4g", 0.1929, 0.4942, 0.9018], ["O", "4g", 0.2606, 0.1558, 0.8621], ["O", "4g", 0.3004, 0.307, 0.6439], ["O", "4g", 0.3168, 0.0151, 0.6243], ["O", "4g", 0.3994, 0.2336, 0.3872]], "relaxed_in": "r²SCAN", "starting_structure": "a measured one from the Crystallography Open Database"}, "values": {"electron_mass_mₑ": 0.45, "electron_masses_by_direction_mₑ": {"along b": 0.46, "across that direction": 0.45}, "electron_density_of_states_mass_mₑ": 0.45, "effective_density_of_conduction_states_at_300_K_per_cm3": 7.5e+18, "distance_to_the_next_conduction_band_eV": 1.95, "hole_mass_mₑ": 13, "hole_masses_by_direction_mₑ": {"at 23° from the normal to the bc plane": 5.8, "at 3° from [10−1]": 19, "along b": "over 50"}, "hole_density_of_states_mass_mₑ": 12, "effective_density_of_valence_states_at_300_K_per_cm3": 1.1e+21, "distance_to_the_next_valence_band_eV": 0.0}, "ground_state": {"method": "r²SCAN", "program": "dft", "energy_above_hull_meV_per_atom": 13, "magnetic_order": "none"}, "notes_on_the_results": {"notes": ["Holes: 5.85 mₑ at 23° from the normal to the bc plane, 18.6 at 3° from [10−1] and 65 along b, with a harmonic mean of 12.5. Their density-of-states mass, with all bands and valleys, is 12.4 mₑ. At the edge's own wavevector, the next band lies 0.04 eV lower. Among the states within 0.1 eV of the edge, that vertical distance falls to zero."]}, "run_times": {"this_property": ["r²SCAN single point with band energies, 5 runs (40 atoms, 24 k-points): from 19 s (bands at 48 k-points) to 47 s (bands at 320 k-points) on 16 vCPUs (AMD EPYC), summing to 3.0 min.", "BoltzTraP2, band interpolation and Boltzmann transport (40 atoms, 7 bands, 566 irreducible k-points): 5 s on 4 vCPUs (AMD EPYC).", "Together these used 48 vCPU-minutes."]}}